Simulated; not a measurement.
{"formula": "SiSe2", "space_group": "Ibam", "property": "relaxed structure and ground state", "method": {"name": "PBEsol", "program": "VASP 6.6.1", "in_general": "The crystal is relaxed with density functional theory in VASP, a plane-wave PAW code, using PBEsol, a GGA functional, with spin. DFT starts from a learned potential's guess (PET-MAD or PET-OMat) where that lies near the starting structure, and from the starting structure too where the guess goes far. A few collinear magnetic orders are tried wherever a moment survives, and the relaxation keeps the starting symmetry unless such an order lowers it. All this is at 0 K, for perfectly ordered crystals, without zero-point energy, spin–orbit coupling, a Hubbard U or long-range dispersion forces. VASP gives the energies, forces and stresses, and our own optimiser moves the atoms and the cell, with the stress corrected for the finite cutoff."}, "values": {"volume_Å3_per_atom": 28.62, "density_g_per_cm3": 3.6, "formation_energy_eV_per_atom": -0.404, "band_gap_eV": 1.64, "least_direct_gap_eV": 1.7, "magnetic_order": "none"}, "structure": {"cell": {"a": 6.311, "b": 9.287, "c": 5.86}, "sites": [["Si", "4a", 0, 0, 0.25], ["Se", "8j", 0.2052, 0.1286, 0]], "relaxed_in": "PBEsol", "starting_structure": "a measured one from the Crystallography Open Database", "before_relaxation": {"space_group": "Ibam", "cell": {"a": 5.998, "b": 9.669, "c": 5.851}, "sites": [["Si", "4a", 0, 0, 0.25], ["Se", "8j", 0.2116, 0.1234, 0]]}}, "measured": ["Measured at an unlisted temperature: a = 5.998 Å, b = 9.669 Å and c = 5.851 Å (Peters and Krebs, Acta Crystallographica B 38, 1270, 1982; COD 2107125). The relaxed volume is 1.2% larger. In the measured cell, the relaxed fractional coordinates put every atom within 0.07 Å of its measured place."], "notes_on_the_results": {"notes": ["Relaxed SiSe₂: space group Ibam, 6 atoms in the primitive cell, 28.62 Å³ per atom, 3.60 g/cm³", "Neighbours: Si has 4 Se at 2.29 Å [SiSe₄ tetrahedron, angles 101 to 117°]. Se has 2 Si at 2.29 Å (79° apart). The shortest Si–Si distance is 2.93 Å.", "The strongest bonds, judged by their lengths, form chains, and the shortest contact between those is Se–Se at 3.74 Å.", "Formation energy: −0.404 eV per atom, from Si (space group Fd-3m) and trigonal Se (space group P3_121).", "Magnetism: no moments survive from a start with parallel spins.", "Band gap (PBEsol): 1.64 eV, indirect, from a point near k = (0.67, 0, 0) to the zone-boundary point k = (0, 1, 0). The least direct gap is 1.70 eV, at the zone-boundary point k = (0, 1, 0). Here k is in the reciprocal axes of the conventional cell."]}, "run_times": {"this_calculation": ["VASP, PBEsol single point (6 atoms, 3×3×3 k-mesh, spin-polarised, light settings): 17 s on 16 vCPUs (AMD EPYC).", "The learned potential PET-OMat, finite-difference Hessian to precondition DFT's relaxation, 3 runs (6 atoms): 8 to 9 s each on 4 vCPUs (AMD EPYC), summing to 25 s.", "VASP, PBEsol relaxation, 3 runs (6 atoms): from 28 s (32 k-points, 3 steps) to 47 s (3×3×3 k-mesh, 6 steps) on 16 vCPUs (Intel Xeon), summing to 1.9 min.", "VASP, PBEsol single point with band energies (6 atoms, 72 k-points, bands at 87 k-points): 28 s on 16 vCPUs (Intel Xeon).", "Together these used 45 vCPU-minutes."]}}